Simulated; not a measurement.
{"formula": "CaIn2S4", "space_group": "Cccm", "property": "point defect", "of": {"defect": "Ca on In's site"}, "method": {"name": "HSE06 supercell at one k-point, with the atoms held where r²SCAN left them after a search in PBEsol, and corrected for its size", "program": "VASP 6.6.1, with our DFT code for the band gap and the permittivities, and pydefect 0.10.1 for the correction", "known_error": "This sort of defect wasn't checked systematically, but donors' levels deeper than 0.1 eV were 0.3 eV from measured ones on average, and anion vacancies' 0.5 eV; it binds localised holes less deeply than our study in r²SCAN, by up to 2 eV in the widest gaps."}, "notes": ["Charges from +3 to −1 were calculated, in a supercell of 56 atoms whose images lie 12.1 Å apart. There, at one mean-value k-point, away from Γ, VASP relaxed 14 defect structures with PBEsol, and then, with r²SCAN, the best at each charge that the defect held. A relaxation stops, often at its first step in the second functional, once it is predicted to gain under 4 meV more in the first or 8 meV in the second, and that gain is counted. One that runs out of steps may have up to 50 meV left. The size correction (after Kumagai and Oba) uses a static permittivity of 10.2 to 14.9 by axis.", "This Ca has no valence electron left to give once the defect's charge is −1, so at +1 the further holes are on the host's atoms. Only the nearest neighbours are listed, so longer bonds may be left out.", "The remaining notes are on the crystal's structure and ground state.", "The gap in r²SCAN is typically 20 to 30% too narrow, by our tests."], "caution": "Some of these results are doubtful; see the notes after them.", "structure": {"cell": {"a": 6.544, "b": 10.208, "c": 10.259}, "sites": [["Ca", "4a", 0, 0, 0.25], ["In", "8l", 0.0036, 0.2813, 0], ["S", "8k", 0.25, 0.25, 0.1818], ["S", "8l", 0.2117, 0.9292, 0]], "relaxed_in": "r²SCAN", "starting_structure": "a calculated one from the Open Quantum Materials Database"}, "values": {"host_band_gap_eV": 3.11, "stable_charges": [1, -1], "transition_levels": [{"charges": "+1/-1", "above_valence_band_eV": 0.75, "below_conduction_band_eV": 2.35}]}, "ground_state": {"method": "r²SCAN", "program": "our DFT code", "energy_above_hull_meV_per_atom": 41, "magnetic_order": "none"}, "notes_on_the_results": {"notes": ["VASP then ran HSE06 on four of the defect's structures and on the perfect cell, with the atoms held. Those are the states that were stable in r²SCAN or might become so, and the hybrid hasn't tested any other charge. The valence-band top is the perfect cell's highest level, moved by r²SCAN's step from its k-point to the true top, and the gap of 3.1 eV is HSE06's by our DFT code.", "As the Fermi level rises through the gap, the defect's charge goes from +1 to −1. (+1/−1) lies 0.75 eV above the valence-band top and 2.35 eV below the conduction-band bottom. It takes more than one electron at once (negative U), and there the charge 0 lies 0.20 eV higher.", "Counting from the valence-band top, the study from r²SCAN's energies, in the same gap, has (+1/0) at 0.69 eV; (0/−1) at 0.78 eV. That study's energy at a charge of 0 isn't plain r²SCAN's, whose self-interaction tends to spread a carrier. The trapped hole's energy is taken from its orbital, as calculated in the same structure without that carrier.", "At a charge of −1, it has 5 S at 2.63 to 3.14 Å, where In had 4 S at 2.43 to 2.57 Å, and lies 0.3 Å off the site. At a charge of +1, it has 5 S at 2.71 to 3.07 Å, where In had 4 S at 2.43 to 2.57 Å, and lies 0.5 Å off the site, and one S atom has moved 0.9 Å away from the defect's site, and two S have formed a bond of 2.12 Å.", "With self-interaction taken out, the study in r²SCAN traps a hole 0.78 eV from the valence-band top, at a charge of 0. Methods can differ by half an eV or more on such a carrier, even on one structure.", "HSE06 often makes so wide a gap too narrow, by a few tenths of an eV or, in the widest, by over 2 eV, so levels may lie further from one edge or both than is given, and one just inside the true gap may be missed."]}, "run_times": {"this_property": ["Our DFT code, r²SCAN single point (14 atoms, 32 k-points): 16 s on 4 vCPUs (Intel Xeon).", "Our DFT code, HSE06 single point with band energies (14 atoms, 32 k-points, bands at 4 k-points): 4.3 min on 16 vCPUs (Intel Xeon).", "Our DFT code, r²SCAN single point with band energies (14 atoms, 75 k-points, bands at 4 k-points): 28 s on 4 vCPUs (Intel Xeon).", "Our DFT code, r²SCAN DFPT Γ-point phonons, permittivity and Born charges with their ground state (14 atoms, 48 k-points, further k-points of its own for the field's response): 32 s on 16 vCPUs (AMD EPYC).", "pydefect, finite-size charge corrections, 24 runs: 2 to 4 s each on 4 vCPUs, summing to 60 s.", "Its runs, timed or not, include those on the perfect crystal, and the semilocal search for the defect's structures."]}}